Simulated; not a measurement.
{"formula": "HfZrO4", "space_group": "P-4m2", "property": "point defect", "of": {"defect": "Al on Zr's site"}, "method": {"name": "r²SCAN supercell at one k-point, searched from several starting structures in PBEsol, corrected for its size, and set against HSE06's band edges", "program": "VASP 6.6.1, with our DFT code for the band edges and the permittivity, and pydefect 0.10.1 for the correction", "known_error": "Twenty-four acceptors' levels were 0.26 eV from measured ones on average, and mostly too deep; formation energies were 0.5 eV off for Schottky and Frenkel pairs, nearly all in halides, and a like calculation of neutral oxygen vacancies was 0.8 eV off."}, "notes": ["Charges from +1 to −1 were calculated, in a supercell of 60 atoms whose images lie 9.6 Å apart. There, at one mean-value k-point, away from Γ, VASP relaxed eight defect structures with PBEsol, and then, with r²SCAN, the best at each charge that the defect held. A relaxation stops, often at its first step in the second functional, once it is predicted to gain under 4 meV more in the first or 8 meV in the second, and that gain is counted. One that runs out of steps may have up to 50 meV left. The size correction (after Kumagai and Oba) uses a static permittivity of 17 to 104 by axis.", "This Al has no valence electron left to give once the defect's charge is −1, so at +1 the further holes are on the host's atoms, some of which may have formed a new bond. Only the nearest neighbours are listed, so longer bonds may be left out. HSE06 often makes so wide a gap too narrow, by a few tenths of an eV or, in the widest, by over 2 eV, so levels may lie further from one edge or both than is given, and one just inside the true gap may be missed. The edges' error also passes into the formation energies of charged states, and of those with a shallow or localised carrier.", "The remaining notes are on the crystal's structure and ground state.", "The gap in r²SCAN is typically 20 to 30% too narrow, by our tests."], "caution": "Some of these results are doubtful; see the notes after them.", "structure": {"cell": {"a": 3.589, "c": 5.215}, "sites": [["Hf", "1a", 0, 0, 0], ["Zr", "1c", 0.5, 0.5, 0.5], ["O", "2g", 0, 0.5, 0.1951], ["O", "2g", 0, 0.5, 0.6979]], "relaxed_in": "r²SCAN", "starting_structure": "an ordered model of a disordered alloy, made by putting other elements into a structure from the Materials Project or the Crystallography Open Database and relaxing it with the learned potential PET-OMat"}, "values": {"host_band_gap_eV": 5.96, "stable_charges": [1, -1], "transition_levels": [{"charges": "+1/-1", "above_valence_band_eV": 1.32, "below_conduction_band_eV": 4.64}], "formation_energy_with_fermi_level_at_valence_band_top_eV": {"+1": 0.73, "0": 2.49, "-1": 3.37}, "formation_energy_with_fermi_level_in_mid_gap_eV": 0.39, "growth_for_these_energies": {"favours_the_defect": "most", "chemical_potentials_from_elements_at_0_K_eV": {"Al": -6.62, "Zr": -9.03}, "in_equilibrium_with": ["the phases into which the crystal would decompose, in its place", "O₂ gas at 1000 K and 1 bar", "solid HfO₂ from the Materials Project", "solid Al₂O₃ from the Materials Project"]}}, "ground_state": {"method": "r²SCAN", "program": "our DFT code", "energy_above_hull_meV_per_atom": 38, "magnetic_order": "none"}, "notes_on_the_results": {"notes": ["Aligned by the mean electrostatic potential, HSE06's valence-band top lies 0.69 eV below r²SCAN's, and its conduction-band bottom 0.43 eV above r²SCAN's, whose gap is 4.84 eV with the supercell's settings. These values leave out spin–orbit coupling, which hardly changes the ground state's gap. Unless it is said below, a deep level stays put while those edges move, so its depth changes by that edge's shift.", "The level (+1/−1) takes more than one electron at once (negative U), and there the charge 0 lies 0.44 eV higher.", "At a charge of −1, it has 4 O at 1.85 Å, where Zr had 8 O at 2.07 to 2.40 Å (of which 4 O are now 2.65 Å away). At a charge of +1, it has 6 O at 1.81 to 2.52 Å, where Zr had 8 O at 2.07 to 2.40 Å (of which 2 O are now 2.78 to 2.84 Å away), and lies 0.6 Å off the site, and one O atom has moved 1.2 Å off its site.", "These energies put the crystal 38 meV per atom above its competing phases of other formulas, so it is taken as level with them, which narrows the chemical potentials' range or fixes them.", "The following capture's numbers are only for information, and aren't settled, since its level may in truth be shallow. At a charge of 0 the defect can capture an electron from the conduction-band bottom, which frees 5.09 eV. The atoms then move, by 4.2 amu^½ Å in mass-weighted distance, and give 1.80 eV to phonons, so the emission peaks at 3.29 eV. Of that relaxation, 0.42 eV is the correction for the cell's size, mostly for the ions' polarisation beyond it. The motion and its forces are only those within the cell. By the forces that set off that motion, the phonons' mean energy is 50 meV, and so the Huang–Rhys factor is 36. That makes the band 0.70 eV wide at half its height in the cold, and 0.82 eV at 300 K. The two states' parabolas cross 1.5 eV up, which is the classical barrier to capture without light. Any error in HSE06's gap passes into these energies. This capture is at the level (0/−1), 0.87 eV above the valence-band top and 5.09 eV below the conduction-band bottom. That isn't among the levels above, since the state at a charge of 0 misses being stable by 0.44 eV where it comes nearest. In that state, with one unpaired electron and 85% of the atoms' spin on two O, it has 5 O at 1.83 to 2.21 Å, where Zr had 8 O at 2.07 to 2.40 Å (of which 3 O are now 2.63 to 2.79 Å away), and lies 0.3 Å off the site.", "O₂ is taken as no richer than at 1000 K and 1 bar, and all else is at 0 K. With the Fermi level less than 2.59 eV below the conduction-band bottom its energy is below zero, so it would form until it had pushed the Fermi level back."]}, "run_times": {"this_property": ["Our DFT code, r²SCAN single point (6 atoms, 150 k-points): 4 s on 4 vCPUs (AMD EPYC).", "Our DFT code, HSE06 single point with band energies (6 atoms, 72 k-points, bands at 2 k-points): 11 s on 16 vCPUs (AMD EPYC).", "Our DFT code, r²SCAN single point with band energies (6 atoms, 256 k-points, bands at 4 k-points): 5 s on 4 vCPUs (AMD EPYC).", "Our DFT code, r²SCAN DFPT Γ-point phonons, permittivity and Born charges with their ground state (6 atoms, 150 k-points, further k-points of its own for the field's response): 18 s on 4 vCPUs (AMD EPYC).", "pydefect, finite-size charge corrections, 9 runs: 2 to 3 s each on 4 vCPUs (AMD EPYC), summing to 20 s.", "Its runs, timed or not, include those on the perfect crystal, and any on an element, but not those behind its hull of competing phases."]}}